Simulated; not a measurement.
{"material": "amorphous SiO₂/largely crystalline HfO₂ with an oxide layer of 50% Sm and 50% Ti", "family": "dipole layers between amorphous silica and largely crystalline hafnia", "design": {"dopant": "Ti", "codopant": "Sm", "share": 50}, "added_cations_1e14_per_cm2": {"Sm": 3.63, "Ti": 3.63}, "method": "Learned potentials made this structure. NEP89 quenched the two films, and PET-MAD relaxed them, and then, with every mass set to 25 u, melted the middle of the stack at 5000 K, held it at 3200 K for 4.5 ps, cooled it to 1400 K in 9 ps and then to 100 K, and relaxed it. r²SCAN in our DFT code at 500 eV (PAW, Γ point, dipole correction) then relaxed it for up to 12 steps, towards 0.12 eV/Å. Atoms tagged 0 stayed where the potentials put them, and those tagged 2 moved as one body. The undoped stacks' and crystalline oxides' values were calculated beforehand in our DFT code, with the same PAW files. A threshold shift is the vacuum step of a blank, which is the same stack with a layer of HfO₂, less this stack's. The learned potential is poor for open 4f shells, so it melted Y in place of Sm, and only the DFT relaxation tells the two apart. There Sm is trivalent, with its 4f electrons held in the core, so their levels are left out of the gap.", "check_against_measurements": "This method missed its check: for six elements, differences between mean shifts were 0.32 V off, where 0.25 was allowed and predicting no change gives 0.44. That supports a large change's direction, and not its size. The other quantities are unchecked. No measured shift was compared for Sm. Measured with Ti alone, in other stacks: about +0.25 V for 1 nm of its oxide (Maeng et al., Applied Physics Letters 96, 082905, 2010).", "limits": "There is no silicon channel, gate metal or fixed charge, and the layer was put at the interface by hand. The potentials have no explicit long-range electrostatics. PET-MAD's energies favour large dipoles more than r²SCAN's do, so it probably exaggerates differences between layers. The slab's free faces can set its gap. The melt's height is fixed by an assumed volume for each oxide, which the added thickness mostly repeats.", "note": "This is one small glass. Its step scatters from glass to glass by 0.6 to 1.2 V, depending on the layer, so only the mean of many is a prediction. A state's shares are as our DFT code divides it among the atoms, and another division would give other shares.", "caution": "Some of these results are doubtful; see the notes after them.", "zero_of_the_shifts": "The blank only adds HfO₂ to HfO₂, which should shift nothing, yet its vacuum step lies 0.26 ± 0.05 V from that of the stack with no layer, for an unknown cause. So the zero of these shifts is unsure by about that much, and those from the blank were mostly more negative than the measured ones. This layer's mean shift is negative from the blank and positive from the stack with no layer, so the calculation doesn't show which way it moves a threshold.", "threshold_shift_of_all_cells_V": {"mean": -0.202, "standard_error": 0.065, "cells": 126, "mean_from_the_stack_with_no_layer": 0.062}, "r2SCAN": {"vacuum_step_hafnia_less_silica_eV": -0.722, "slab_gap_eV": 3.58, "highest_filled_state_shares": {"O": 0.93, "Si": 0.01, "Hf": 0.01, "Sm": 0.02, "Ti": 0.03}, "lowest_empty_state_shares": {"O": 0.2, "Si": 0.0, "Hf": 0.03, "Sm": 0.01, "Ti": 0.75}, "threshold_shift_V": -0.778, "largest_force_left_eV_per_angstrom": 0.063, "dopants": {"Sm": {"effective_coordination_number": 5.91, "oxygen_bond_angstrom": 2.333, "share_of_its_oxygens_on_Si": 0.36, "share_of_its_oxygens_on_Hf": 0.5}, "Ti": {"effective_coordination_number": 4.09, "oxygen_bond_angstrom": 1.853, "share_of_its_oxygens_on_Si": 0.13, "share_of_its_oxygens_on_Hf": 0.53}}, "Si_O_Si_bridges": 44, "oxygens_on_one_Si": 8, "O_O_bonds": 0}, "structure_from_the_learned_potentials": {"cell_angstrom": [10.5, 10.5, 29.0], "elements": "O Si O O O O Si O O O Si O O O Si O O Si O Si O Si O O O Si O Si Si O Si Si O O O O Si O O O O O Si O O O O O Si Si Si Si O O O O O O O O Si O O Si Si Si O O Si O Si O O Hf O Hf Hf Hf Hf O Hf O Hf Hf O O Hf O Hf O Hf O Hf O O Hf O O O Hf O Hf O O O O O O O O O O Hf O O O O O O O O O O O Hf Hf Hf O Hf O O Hf O O O O Hf O Hf O Hf O O O O Sm O O O Sm Ti O O O Ti O Sm O O Sm O Ti O Ti O O", "tags": "0101000010011010010001010111010000100011110111101101010110111110100100111122112212211212121122221111122122211221212221111222122111121211122221211111111111111111111111", "positions_angstrom": [[2.121, 7.28, 5.331], [6.047, 8.971, 9.997], [10.264, 1.556, 8.066], [2.608, 0.16, 14.569], [2.691, 8.242, 7.821], [8.355, 8.876, 6.886], [4.831, 10.38, 6.215], [0.05, 10.174, 6.106], [6.457, 1.844, 12.241], [6.27, 8.581, 8.454], [0.687, 0.964, 6.843], [2.063, 9.702, 11.376], [1.502, 2.674, 9.99], [10.127, 7.461, 5.702], [1.25, 8.255, 11.331], [0.096, 8.623, 8.118], [5.405, 4.219, 6.481], [4.79, 5.023, 10.184], [1.073, 3.748, 7.671], [0.381, 2.865, 8.826], [3.674, 9.359, 5.637], [9.383, 2.863, 11.414], [3.021, 3.514, 5.808], [6.663, 7.923, 11.089], [0.8, 4.905, 5.347], [3.026, 6.042, 12.318], [6.412, 4.015, 13.758], [4.143, 10.247, 14.205], [0.868, 6.426, 5.915], [3.686, 3.866, 10.13], [1.425, 3.586, 6.096], [3.498, 0.993, 8.438], [4.831, 1.484, 5.741], [4.603, 10.494, 7.808], [6.71, 10.44, 10.341], [6.742, 6.724, 6.724], [9.913, 8.779, 6.656], [4.023, 2.496, 8.04], [3.542, 0.831, 10.028], [2.21, 4.664, 12.04], [7.367, 9.784, 12.758], [8.228, 3.85, 12.017], [6.857, 8.356, 6.968], [4.129, 6.208, 11.111], [1.983, 7.299, 12.443], [9.661, 3.334, 9.857], [5.967, 4.336, 11.069], [1.055, 6.288, 7.534], [4.578, 7.222, 14.682], [6.653, 3.475, 12.232], [1.317, 7.613, 8.424], [6.978, 8.161, 12.673], [0.813, 2.128, 5.693], [10.278, 8.527, 11.771], [2.126, 0.716, 7.585], [8.1, 7.093, 13.139], [4.332, 10.246, 12.584], [6.137, 9.443, 5.972], [8.8, 1.296, 11.41], [1.478, 7.394, 9.981], [3.622, 10.132, 11.114], [0.026, 2.937, 12.549], [3.749, 6.147, 13.776], [5.452, 5.758, 7.095], [7.365, 0.556, 11.701], [3.242, 7.932, 6.303], [4.287, 6.706, 6.488], [4.457, 8.996, 10.332], [4.372, 2.923, 6.497], [5.309, 5.519, 8.701], [2.538, 3.284, 11.127], [10.053, 5.613, 14.005], [2.752, 4.423, 17.938], [8.027, 5.763, 18.033], [2.597, 3.481, 21.648], [4.347, 4.895, 22.133], [4.28, 5.845, 17.974], [9.576, 3.199, 19.576], [4.346, 10.142, 22.147], [6.101, 6.007, 21.853], [6.105, 8.678, 19.596], [9.596, 3.477, 21.652], [0.846, 4.892, 22.133], [2.597, 8.382, 19.479], [10.104, 10.292, 14.039], [2.596, 0.755, 21.851], [9.561, 8.398, 19.463], [4.346, 8.768, 23.619], [0.74, 0.626, 18.363], [7.843, 3.519, 23.606], [8.036, 5.304, 14.272], [2.615, 9.65, 17.824], [9.598, 2.226, 23.235], [2.596, 8.729, 21.663], [4.343, 3.523, 23.604], [0.848, 10.14, 22.147], [7.765, 2.131, 19.761], [6.099, 4.866, 18.062], [2.805, 2.116, 12.17], [0.827, 5.789, 18.185], [6.184, 9.889, 18.035], [7.849, 4.893, 22.137], [0.846, 6.327, 23.664], [7.866, 9.87, 20.037], [4.347, 1.084, 23.664], [6.094, 3.482, 21.65], [6.094, 8.73, 21.664], [0.91, 2.097, 19.836], [7.866, 4.65, 19.966], [0.847, 1.082, 23.665], [0.85, 3.521, 23.604], [9.718, 6.996, 17.916], [2.597, 7.474, 23.243], [4.36, 2.152, 19.655], [7.852, 6.326, 23.667], [9.596, 0.75, 21.856], [6.099, 0.755, 21.853], [2.499, 6.957, 17.933], [1.035, 4.685, 16.183], [1.401, 2.59, 14.876], [0.899, 4.641, 19.911], [9.598, 6.005, 21.849], [9.595, 8.726, 21.662], [4.347, 6.328, 23.663], [6.085, 3.38, 19.501], [7.845, 10.14, 22.149], [6.097, 2.23, 23.234], [7.647, 7.384, 19.269], [2.635, 3.212, 19.595], [6.196, 2.085, 17.757], [4.306, 4.68, 19.976], [2.598, 2.231, 23.233], [4.278, 9.825, 19.986], [2.596, 6.007, 21.848], [4.778, 6.574, 16.137], [0.89, 9.828, 19.926], [7.822, 0.708, 18.27], [7.847, 1.081, 23.669], [9.598, 7.473, 23.243], [0.847, 8.768, 23.619], [6.099, 7.476, 23.244], [0.842, 7.331, 19.75], [7.842, 8.767, 23.62], [9.578, 4.483, 18.036], [8.847, 8.559, 15.526], [6.324, 2.337, 15.53], [4.57, 7.372, 19.26], [2.378, 1.889, 17.724], [9.471, 9.807, 18.036], [10.122, 7.909, 13.851], [2.466, 3.211, 16.317], [7.938, 0.83, 16.165], [5.79, 7.739, 13.711], [1.231, 8.006, 15.421], [2.056, 9.375, 15.954], [7.668, 5.821, 16.058], [1.144, 1.136, 13.179], [3.905, 8.73, 14.945], [0.693, 0.061, 16.369], [4.389, 0.662, 18.104], [8.903, 3.549, 15.009], [9.353, 10.181, 15.704], [9.628, 1.795, 18.093], [0.108, 3.989, 14.695], [5.198, 0.591, 15.03], [4.148, 3.168, 15.907]]}, "structure_after_r2SCAN": {"cell_angstrom": [10.5, 10.5, 29.0], "elements": "O Si O O O O Si O O O Si O O O Si O O Si O Si O Si O O O Si O Si Si O Si Si O O O O Si O O O O O Si O O O O O Si Si Si Si O O O O O O O O Si O O Si Si Si O O Si O Si O O Hf O Hf Hf Hf Hf O Hf O Hf Hf O O Hf O Hf O Hf O Hf O O Hf O O O Hf O Hf O O O O O O O O O O Hf O O O O O O O O O O O Hf Hf Hf O Hf O O Hf O O O O Hf O Hf O Hf O O O O Sm O O O Sm Ti O O O Ti O Sm O O Sm O Ti O Ti O O", "tags": "0101000010011010010001010111010000100011110111101101010110111110100100111122112212211212121122221111122122211221212221111222122111121211122221211111111111111111111111", "positions_angstrom": [[2.121, 7.28, 5.331], [6.007, 9.002, 9.961], [10.264, 1.556, 8.066], [2.499, 0.108, 14.332], [2.691, 8.242, 7.821], [8.355, 8.876, 6.886], [4.831, 10.38, 6.215], [0.05, 10.174, 6.106], [6.47, 1.804, 12.311], [6.27, 8.581, 8.454], [0.687, 0.964, 6.843], [2.081, 9.736, 11.284], [1.41, 2.595, 10.05], [10.127, 7.461, 5.702], [1.283, 8.283, 11.254], [0.096, 8.623, 8.118], [5.405, 4.219, 6.481], [4.662, 5.005, 10.102], [1.073, 3.748, 7.671], [0.381, 2.865, 8.826], [3.674, 9.359, 5.637], [9.28, 2.926, 11.273], [3.021, 3.514, 5.808], [6.615, 7.942, 11.015], [0.8, 4.905, 5.347], [3.011, 6.071, 12.295], [6.24, 4.126, 13.515], [4.055, 10.229, 14.11], [0.868, 6.426, 5.915], [3.377, 4.067, 9.925], [1.425, 3.586, 6.096], [3.498, 0.993, 8.438], [4.831, 1.484, 5.741], [4.603, 10.494, 7.808], [6.637, 10.483, 10.304], [6.742, 6.724, 6.724], [9.913, 8.779, 6.656], [4.023, 2.496, 8.04], [3.572, 0.878, 10.023], [2.12, 4.748, 12.005], [7.388, 9.773, 12.678], [8.067, 3.88, 11.799], [6.857, 8.356, 6.968], [4.173, 6.18, 11.135], [2.01, 7.372, 12.403], [9.617, 3.411, 9.743], [5.726, 4.03, 10.844], [1.055, 6.288, 7.534], [4.569, 7.244, 14.596], [6.52, 3.436, 12.08], [1.317, 7.613, 8.424], [6.944, 8.17, 12.587], [0.813, 2.128, 5.693], [10.295, 8.589, 11.586], [2.126, 0.716, 7.585], [8.039, 7.049, 12.932], [4.373, 10.259, 12.509], [6.137, 9.443, 5.972], [8.754, 1.334, 11.283], [1.54, 7.356, 9.96], [3.645, 10.146, 11.059], [-0.09, 3.023, 12.408], [3.725, 6.139, 13.747], [5.452, 5.758, 7.095], [7.354, 0.553, 11.651], [3.242, 7.932, 6.303], [4.287, 6.706, 6.488], [4.413, 8.991, 10.251], [4.372, 2.923, 6.497], [5.309, 5.519, 8.701], [2.461, 3.378, 11.092], [9.947, 5.506, 13.737], [2.682, 4.446, 17.634], [7.963, 5.796, 17.771], [2.543, 3.519, 21.34], [4.294, 4.933, 21.826], [4.222, 5.843, 17.804], [9.522, 3.238, 19.277], [4.293, 10.18, 21.839], [6.048, 6.045, 21.546], [6.032, 8.726, 19.299], [9.542, 3.515, 21.344], [0.793, 4.93, 21.826], [2.558, 8.408, 19.214], [10.02, 10.247, 13.862], [2.543, 0.793, 21.543], [9.496, 8.419, 19.174], [4.292, 8.806, 23.311], [0.667, 0.656, 18.092], [7.789, 3.558, 23.299], [7.937, 5.279, 14.027], [2.52, 9.662, 17.566], [9.544, 2.264, 22.928], [2.542, 8.767, 21.356], [4.29, 3.561, 23.297], [0.794, 10.178, 21.839], [7.724, 2.161, 19.512], [6.05, 4.868, 17.797], [2.875, 2.255, 12.123], [0.766, 5.837, 17.887], [6.173, 9.899, 17.724], [7.795, 4.931, 21.829], [0.793, 6.365, 23.357], [7.814, 9.909, 19.74], [4.294, 1.122, 23.356], [6.04, 3.52, 21.342], [6.041, 8.768, 21.356], [0.845, 2.122, 19.565], [7.829, 4.688, 19.668], [0.794, 1.121, 23.358], [0.796, 3.559, 23.297], [9.649, 7.026, 17.634], [2.544, 7.512, 22.935], [4.304, 2.206, 19.273], [7.799, 6.364, 23.36], [9.543, 0.788, 21.548], [6.045, 0.793, 21.546], [2.471, 6.965, 17.7], [0.945, 4.682, 15.886], [1.282, 2.551, 14.643], [0.845, 4.677, 19.602], [9.545, 6.043, 21.542], [9.541, 8.764, 21.355], [4.293, 6.366, 23.355], [6.045, 3.386, 19.209], [7.792, 10.178, 21.841], [6.044, 2.269, 22.927], [7.576, 7.425, 18.98], [2.56, 3.23, 19.289], [6.236, 2.134, 17.48], [4.236, 4.713, 19.684], [2.544, 2.269, 22.925], [4.228, 9.868, 19.671], [2.542, 6.045, 21.541], [4.834, 6.643, 16.037], [0.812, 9.858, 19.645], [7.77, 0.731, 18.023], [7.794, 1.119, 23.361], [9.545, 7.511, 22.935], [0.794, 8.806, 23.311], [6.045, 7.514, 22.937], [0.776, 7.368, 19.449], [7.789, 8.805, 23.313], [9.516, 4.515, 17.732], [8.682, 8.52, 15.302], [6.352, 2.371, 15.227], [4.512, 7.398, 19.05], [2.238, 1.93, 17.429], [9.405, 9.822, 17.73], [10.088, 7.839, 13.696], [2.377, 3.233, 16.037], [7.885, 0.803, 15.897], [5.756, 7.785, 13.618], [1.151, 7.904, 15.352], [1.948, 9.34, 15.76], [7.604, 5.818, 15.793], [1.027, 1.075, 12.864], [3.809, 8.708, 14.797], [0.624, 0.054, 16.113], [4.343, 0.719, 17.605], [8.715, 3.473, 14.747], [9.258, 10.124, 15.528], [9.563, 1.822, 17.807], [-0.035, 3.903, 14.475], [5.038, 0.53, 15.06], [4.069, 3.089, 15.679]]}, "notes_on_the_results": {"known_limit": "Where our DFT code holds a lanthanide's 4f shell in the core, it uses pslibrary's PAW files with an added f projector. That projector was set by agreement with VASP, so a repeat in VASP isn't wholly independent. "}, "run_times": ["melt and quench of 2 cells with the learned potential PET-MAD, 64 runs (166 atoms): 2,433 to 7,972 s each on 4 vCPUs (AMD EPYC, Intel Xeon).", "r²SCAN relaxation in our DFT code, 128 runs (166 atoms): 126 to 1,040 s each on 16 vCPUs (AMD EPYC, Intel Xeon).", "HSE06 single point in our DFT code, 4 runs (166 atoms): 474 to 921 s each on 16 vCPUs (AMD EPYC)."]}